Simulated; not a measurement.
{"material": "amorphous Si₆₇N₂₃H₁₀ at 2.348 g/cm³", "family": "covalent amorphous films", "design": {"base": "Si", "second": "N", "second_percent": 23, "third": "H", "third_percent": 10, "fourth": null, "fourth_percent": 0, "packing": 94}, "nominal_atomic_percent": {"H": 10.0, "N": 23.0, "Si": 67.0}, "method": "Learned potentials (NEPs) cooled 6 melts of about 109 atoms (starting temperature 3100 to 3500 K) at 6.8 to 29 K/ps, at the design's density. Of several coolings of each, the amorphous one of lowest energy was annealed by the learned potential PET-MAD. The amorphous ones were 6 from NEP89. r²SCAN+rVV10 then relaxed each glass's atoms at 0 K. Springs hindered gas molecules from forming while it was hot, and where there is Si they also hinder any O from bonding to C or H. The density is an input. So fast a quench leaves far more dangling bonds than a real film has, and the composition may really crystallise or unmix. VASP then calculated the cells in r²SCAN+rVV10 at one k-point, without spin. A cell counts as relaxed if no force is over 0.15 eV/Å. A learned potential proposes how the ions follow a strain or a field, and directions in which it slides are pinned. That can leave one cell's modulus a fifth too high. The moduli are Voigt's averages, an upper bound. Neighbours are counted within 0.4 Å of the sum of their covalent radii but not across four-membered rings, and their means are over the atoms other than hydrogen. The mean bond length averages each kind of bond's median, and leaves out bonds to hydrogen. The formation energy is from the elements' crystals and molecules, whose runs had their own cutoff and k-meshes, with no correction. The electrons' responses are plain r²SCAN's. The spectrum is of independent electrons on a finer mesh, with the empty bands raised by HSE06's shift. The index is at 633 nm, from ε∞ in a finite field, with that spectrum's dispersion. A defect's absorption can pull a cell's index below √ε∞.", "check_against_measurements": {"summary": "Against measurements on deposited films, at their measured densities, this method's mean error, and its root-mean-square error in a change, were: Young's modulus 15% high and 31% (9 cases, and 4 with no value); index 31% high and 76% (10 cases, and 7 with no value); dielectric constant κ 4% low and 23% (13 cases, and 1 with no value). Over amorphous materials of all sorts, they were 1% high and 2% for 50 bond lengths, and 1% high and 13% for 53 coordination numbers. The index did no better than predicting no change. No formation energy or thermal conductivity was compared.", "properties": {"Young's modulus": {"bar": "missed, with an error in a change of 31%, against a bar of 22% and 143% for predicting no change", "least_change_taken_as_resolved": "37%"}, "dielectric constant κ": {"bar": "missed, with an error in a change of 23%, against a bar of 15% and 40% for predicting no change", "least_change_taken_as_resolved": "27%"}, "mean bond length": {"bar": "missed, with an error in a change of 2.7% among films, against a bar of 2% and 22% for predicting no change", "least_change_taken_as_resolved": "4%"}, "mean coordination number": {"bar": "missed, with an error in a change of 13% (15% among films), against a bar of 10% and 69% for predicting no change", "least_change_taken_as_resolved": "17%"}}, "failed": {"refractive index": "an error in a change of 76%, against a bar of 3.5% and 18% for predicting no change"}}, "density_g_per_cm3": {"mean": 2.348, "standard_error": 0.0, "cells": 6}, "youngs_modulus_gpa": {"mean": 123.611, "standard_error": 2.968, "cells": 6}, "refractive_index": {"mean": 3.421, "standard_error": 0.01, "cells": 2}, "static_dielectric_constant": {"mean": 11.849, "standard_error": 0.531, "cells": 2}, "mean_coordination": {"mean": 3.704, "standard_error": 0.014, "cells": 6}, "mean_bond_length_angstrom": {"mean": 2.11, "standard_error": 0.004, "cells": 6}, "formation_energy_ev_per_atom": {"mean": -0.23, "standard_error": 0.007, "cells": 6}, "pressure_gpa": {"mean": -1.47, "standard_error": 0.5, "cells": 6}, "reuss_lower_bound_on_youngs_modulus_gpa": 121.435, "neighbours": {"H": {"N": {"number": 0.03, "median_distance_angstrom": 1.024}, "Si": {"number": 0.97, "median_distance_angstrom": 1.487}}, "N": {"Si": {"number": 2.993, "median_distance_angstrom": 1.756}}, "Si": {"H": {"number": 0.146, "median_distance_angstrom": 1.487}, "N": {"number": 1.025, "median_distance_angstrom": 1.756}, "Si": {"number": 2.772, "median_distance_angstrom": 2.372}}}, "notes_on_the_results": {"remarks": ["Cell 2 gave no response to a field. The electrons didn't reach self-consistency.", "Cell 4 gave no response to a field. Its gap in r²SCAN is under 0.25 eV, which is too narrow for a finite field.", "HSE06's highest filled and lowest empty levels at Γ, which may be a defect's, lie 1.05, 0.66, 1.08, 0.26 eV apart in the cells. It puts the six levels on each side of the gap 0.40 eV further apart, on average, than r²SCAN does.", "The cells' own indices are 3.433, 3.413.", "These cells' mean spectrum absorbs at the index's wavelength (α is about 100,000 cm⁻¹), so that figure is the real part."]}, "run_times": ["melt and quenches on learned NEPs in LAMMPS, and an anneal on PET-MAD-S 1.6, 6 runs (109 atoms): 3,534 to 7,419 s each on 4 vCPUs (AMD EPYC, Intel Xeon).", "r²SCAN+rVV10 relaxation in VASP, 6 runs (109 atoms): 566 to 954 s each on 16 vCPUs (AMD EPYC).", "r²SCAN response to a field in VASP, 2 runs (109 atoms): 1,750 to 3,063 s each on 16 vCPUs (AMD EPYC).", "r²SCAN+rVV10 force constants in VASP, 2 runs (109 atoms): 749 to 832 s each on 16 vCPUs (AMD EPYC).", "r²SCAN+rVV10 elastic constants in VASP, 6 runs (109 atoms): 815 to 1,446 s each on 16 vCPUs (AMD EPYC).", "HSE06 levels in VASP, 4 runs (109 atoms): 96 to 132 s each on 16 vCPUs (AMD EPYC).", "r²SCAN optical spectrum in VASP, 4 runs (109 atoms): 352 to 439 s each on 16 vCPUs (AMD EPYC, Intel Xeon).", "r²SCAN response to a field in VASP, with no result, 2 runs: 56 to 5,016 s each on 16 vCPUs (Intel Xeon)."]}